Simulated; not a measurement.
{"formula": "BaSrSiO4", "space_group": "P2_12_12_1", "property": "lattice thermal conductivity", "of": {"temperature_K": 600}, "method": {"name": "the phonons' Boltzmann equation with three-phonon, four-phonon and isotope scattering, and wave-like tunnelling between branches, on forces from r²SCAN", "program": "The DFT code, phono3py 4.13 and FourPhonon 1.3, with our own scripts for the force constants", "known_error": "In our test of r²SCAN near 300 K on 7 crystals with such strongly damped phonons, it was typically a factor of 1.4 from the measured value, and mostly too low."}, "notes": ["Ba and Sr are ordered here on sites with like surroundings, over which a real sample may mix them at random. The conductivity is the ordered model's. Scattering by disorder is left out, so the disordered alloy's may be several times lower, above all where it mixes unlike masses.", "The conductivity is a mean over directions, for the perfect lattice as it is at 0 K, whether or not that survives to this temperature.", "The force constants were fitted to the forces in 70 randomly displaced supercells, with Born charges found by perturbation theory with r²SCAN.", "The strongest bonds set the cubic forces' share, which says little of a loosely held atom.", "The carriers' medians are weighted by the heat that each mode carries, and that of the free path needn't be the product of the other two. These medians follow whichever modes still carry the heat, so more scattering can raise them.", "Branches are counted from the lowest at each wavevector.", "The phonons' mesh has 175 wavevectors, and a listed mode's share of the heat is that of all its equivalent wavevectors together. The modes nearest Γ also stand for the longer waves that the mesh misses, so their shares, and those of the lowest frequencies, depend on the mesh.", "Tunnelling between branches is in the conductivity, and is left out of the shares of the heat and of the medians.", "An element's sites are numbered in the order in which the structure lists them.", "Wavevectors q are in the reciprocal axes of the conventional cell.", "The remaining notes are on the crystal's structure and ground state.", "The gap in r²SCAN is typically 20 to 30% too narrow, by our tests."], "caution": "Some of these results are doubtful; see the notes after them.", "values": {"conductivity_W_per_m_K": 1.1, "conductivity_by_axis_W_per_m_K": {"a": 1.0, "b": 1.2, "c": 0.97}, "isotopically_pure_conductivity_W_per_m_K": 1.1, "conductivity_in_100_nm_grains_W_per_m_K": 0.99, "conductivity_by_axis_within_one_100_nm_grain_W_per_m_K": {"a": 0.96, "b": 1.1, "c": 0.9}, "frequency_below_which_heat_is_carried_in_100_nm_grains_cm-1": {"50%": 55, "90%": 249}, "percent_of_heat_by_the_lowest_three_branches_in_100_nm_grains": 66, "lattice_thermal_diffusivity_mm2_per_s": 0.41, "isochoric_heat_capacity_MJ_per_m3_K": 2.55, "heat_carriers": {"median_free_path_nm": 6.4, "median_speed_km_per_s": 2.6, "median_lifetime_ps": 2.2, "percent_of_heat_capacity_that_carries_half_the_heat": 0.58}, "frequency_below_which_heat_is_carried_cm-1": {"50%": 54, "90%": 238}, "percent_of_heat_by_frequency_cm-1": {"0 to 50": 44, "50 to 100": 34, "100 to 150": 6, "150 to 200": 4, "200 to 250": 3, "250 to 300": 3, "300 to 350": 0, "350 to 400": 1, "400 to 450": 0, "450 to 500": 1, "over 500": 4}, "percent_of_heat_by_branch": {"1": 25, "2": 25, "3": 20, "4": 2, "5": 3, "6": 1, "7 to 84": 25}, "modes_that_carry_the_most_heat": [{"branch": 3, "at": "q = (0, 0, 1/5)", "equivalent_wavevectors": 2, "frequency_cm-1": 37, "speed_km_per_s": 5.2, "lifetime_ps": 7.3, "percent_of_heat": 5.5}, {"branch": 3, "at": "q = (0, 1/5, 0)", "equivalent_wavevectors": 2, "frequency_cm-1": 54, "speed_km_per_s": 5.3, "lifetime_ps": 3.6, "percent_of_heat": 4.1}, {"branch": 2, "at": "q = (0, 1/5, 1/5)", "equivalent_wavevectors": 4, "frequency_cm-1": 37, "speed_km_per_s": 3.1, "lifetime_ps": 4.8, "percent_of_heat": 2.9}, {"branch": 2, "at": "q = (0, 1/5, 0)", "equivalent_wavevectors": 2, "frequency_cm-1": 27, "speed_km_per_s": 2.9, "lifetime_ps": 8.3, "percent_of_heat": 2.8}, {"branch": 3, "at": "q = (0, 1/5, 1/5)", "equivalent_wavevectors": 4, "frequency_cm-1": 61, "speed_km_per_s": 4.4, "lifetime_ps": 2.3, "percent_of_heat": 2.7}, {"branch": 1, "at": "q = (1/7, 1/5, 1/5)", "equivalent_wavevectors": 8, "frequency_cm-1": 41, "speed_km_per_s": 2.7, "lifetime_ps": 3.2, "percent_of_heat": 2.5}, {"branch": 1, "at": "q = (0, 1/5, 0)", "equivalent_wavevectors": 2, "frequency_cm-1": 26, "speed_km_per_s": 2.8, "lifetime_ps": 7.7, "percent_of_heat": 2.5}, {"branch": 1, "at": "q = (1/7, 0, 1/5)", "equivalent_wavevectors": 4, "frequency_cm-1": 31, "speed_km_per_s": 2.8, "lifetime_ps": 5.6, "percent_of_heat": 2.5}], "heat_capacity_weighted_anharmonic_linewidth_percent_of_frequency": 6.4, "that_linewidth_without_four_phonon_scattering_percent": 4.3, "cubic_forces_at_classical_thermal_displacements_percent_of_harmonic": 21, "four_phonon_percent_of_heat_carrying_phonons_scattering": 14, "tunnelling_percent_of_conductivity": 43}, "structure": {"cell": {"a": 5.754, "b": 7.335, "c": 9.818}, "sites": [["Ba", "4a", 0.0119, 0.0877, 0.4147], ["Sr", "4a", 0.0152, 0.2508, 0.8031], ["Si", "4a", 0.0152, 0.5261, 0.419], ["O", "4a", 0.0072, 0.4335, 0.5717], ["O", "4a", 0.0622, 0.7434, 0.4304], ["O", "4a", 0.228, 0.9759, 0.1593], ["O", "4a", 0.2345, 0.4371, 0.3357]], "relaxed_in": "r²SCAN", "starting_structure": "a guess, made by putting other elements into another crystal's structure, and relaxing or resizing it with learned potentials"}, "ground_state": {"method": "r²SCAN", "program": "dft", "energy_above_hull_meV_per_atom": 0, "magnetic_order": "none"}, "notes_on_the_results": {"notes": ["The conductivity would be 13% higher without four-phonon scattering, and unchanged in the relaxation-time approximation.", "Our own correction for the longest sound waves, which phono3py's mesh samples poorly, gives 10% of the conductivity.", "The grains' walls are taken to scatter every phonon. The conductivity in grains includes 0.45 W/(m K) of tunnelling, which was calculated again with the walls' scattering added to the modes' widths. The values by axis within one grain include tunnelling.", "Tunnelling isn't calculated again for the mean values without four-phonon scattering and with one isotope of each element, but is held at 0.45 W/(m K).", "By the fitted force constants, the lowest optical mode at Γ is 68 cm⁻¹, with 54% of its kinetic energy on Ba and 33% on O (16% on O2); and the lowest mode of the waves that double the cell, at q = (0, 0, 1/2), is 46 cm⁻¹, moving the atoms mostly along b, with 50% of its kinetic energy on Ba, 23% on Sr and 19% on O. A mode can be low because its atoms are heavy, so these shares needn't show which atom is held most loosely.", "At 600 K its phonons are strongly damped. Heat then also shifts their frequencies, which is left out, and can change the value by a third or more.", "A separate calculation of its harmonic spectrum, by frozen waves, found no imaginary mode at its own wavevectors."]}, "run_times": {"this_property": ["Drawing of randomly displaced supercells: 4 s on 4 vCPUs (AMD EPYC).", "r²SCAN single point, 74 runs: from 8 s (140 atoms, 1 k-point) to 42 s (140 atoms, 6 k-points) on 16 vCPUs (AMD EPYC), summing to 24 min.", "r²SCAN DFPT permittivity and Born charges with their ground state (28 atoms, 24 k-points, further k-points of its own for the field's response): 28 s on 16 vCPUs (AMD EPYC).", "phono3py and FourPhonon, phonon Boltzmann transport with three-phonon scattering and randomly sampled four-phonon processes, after a fit of force constants to given forces (28 atoms, 175 three-phonon q-points): 6.4 min on 16 vCPUs (AMD EPYC).", "Together these used 8.1 vCPU-hours."]}}